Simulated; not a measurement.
{"formula": "IrPdB", "space_group": "Fdd2", "property": "a calculation that gave no result", "of": {"calculation": "the Boltzmann equation for a metal", "settings": {"spin-orbit": true, "functional": "PBEsol"}}, "method": {"name": "An attempt at harmonic phonons and their coupling to the electrons by linear response in PBEsol, with spin–orbit coupling, and then at the Boltzmann equation", "program": "dft"}, "structure": {"cell": {"a": 8.793, "b": 10.174, "c": 6.645}, "sites": [["Ir", "16b", 0.0121, 0.1328, 0], ["Pd", "16b", 0.0878, 0.1148, 0.5909], ["B", "16b", 0.0604, 0.236, 0.2679]], "relaxed_in": "r²SCAN", "starting_structure": "a measured one from the Crystallography Open Database"}, "ground_state": {"method": "r²SCAN", "program": "dft", "energy_above_hull_meV_per_atom": 0, "magnetic_order": "none"}, "notes_on_the_results": {"notes": ["No value is given. The calculation needed more memory than a run is given here. For the linear response, the crystal was first relaxed again in PBEsol, where its volume is 1.7% smaller. The second relaxation has no spin–orbit coupling."]}, "run_times": {"this_calculation": ["PBEsol single point, 2 runs (12 atoms): 12 s (4×4×4 k-mesh) and 25 s (576 k-points) on 4 vCPUs (Intel Xeon).", "PBEsol relaxation (12 atoms, 288 k-points, 6 steps): 8 s on 16 vCPUs (Intel Xeon).", "PBEsol+SOC DFPT electron–phonon coupling with its ground state, Boltzmann resistivity and Eliashberg equations, out of memory (12 atoms, 432 k-points, 16-point q-mesh): 74 min on 60 vCPUs (Intel Xeon).", "PBEsol+SOC DFPT electron–phonon coupling with its ground state, Boltzmann resistivity and Eliashberg equations, out of memory (12 atoms, 432 k-points, 16-point q-mesh): 20 h on 60 vCPUs (Intel Xeon).", "Together these used 1261 vCPU-hours."]}}